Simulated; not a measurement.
{"formula": "SmBiW2O9", "space_group": "Pnma", "property": "relaxed structure and ground state", "method": {"name": "PBE", "program": "VASP 6.6.1", "in_general": "The crystal is relaxed with density functional theory in VASP, a plane-wave PAW code, using PBE, a GGA functional, with spin. DFT starts from a learned potential's guess (PET-MAD or PET-OMat) where that lies near the starting structure, and from the starting structure too where the guess goes far. A few collinear magnetic orders are tried wherever a moment survives, and the relaxation keeps the starting symmetry unless such an order lowers it. All this is at 0 K, for perfectly ordered crystals, without zero-point energy, spin–orbit coupling, a Hubbard U or long-range dispersion forces. VASP gives the energies, forces and stresses, and our own optimiser moves the atoms and the cell, with the stress corrected for the finite cutoff.", "caveats": ["Sm's empty 4f level may really lie below the conduction band, and narrow the gap.", "Holding 4f in the core can leave false steps in formation energy against La and Lu, which keep it in the valence. We haven't measured them in PBE. A frozen 4f shell overstates the lanthanides' contraction. In our r²SCAN tests against measured cells, insulators' volumes were typically 2% too large with Pr or Nd and 1 to 2% too small with Dy to Tm, against 0.5% too large with Y, La or Lu.", "Spin–orbit coupling, which is left out, may narrow this gap. In our tests on 266 insulators with bismuth, pooled over methods from PBE and r²SCAN to hybrids and G₀W₀, it took 0.45 eV off the gap in the median, and up to 1.7.", "Our PAW files hold the 4f electrons of Sm in the core, as those of a trivalent ion, so its 4f moments and levels are left out unless a method treats that shell by name."]}, "notes": ["Sm is calculated as trivalent, with its 4f electrons held in the core, so their moment and levels are left out.", "Holding 4f in the core can leave false steps in formation energy against La and Lu, which keep it in the valence. We haven't measured them in PBE. A frozen 4f shell overstates the lanthanides' contraction. In our r²SCAN tests against measured cells, insulators' volumes were typically 2% too large with Pr or Nd and 1 to 2% too small with Dy to Tm, against 0.5% too large with Y, La or Lu. Sm's empty 4f level may really lie below the conduction band, and narrow the gap."], "structure": {"cell": {"a": 32.918, "b": 5.738, "c": 4.026}, "sites": [["Sm", "4c", 0.1673, 0.25, 0.2313], ["Bi", "4c", 0.0261, 0.25, 0.7935], ["W", "4c", 0.2935, 0.25, 0.2967], ["W", "4c", 0.421, 0.25, 0.7921], ["O", "4c", 0.2401, 0.25, 0.2246], ["O", "4c", 0.2973, 0.25, 0.7414], ["O", "4c", 0.4266, 0.25, 0.2379], ["O", "8d", 0.0293, 0.5224, 0.2333], ["O", "8d", 0.1123, 0.5052, 0.233], ["O", "8d", 0.1796, 0.024, 0.7275]], "relaxed_in": "PBE", "starting_structure": "a measured one from the Crystallography Open Database", "before_relaxation": {"space_group": "Pnma", "cell": {"a": 32.38, "b": 5.664, "c": 3.996}, "sites": [["Sm", "4c", 0.1665, 0.25, 0.236], ["Bi", "4c", 0.0275, 0.25, 0.7956], ["W", "4c", 0.294, 0.25, 0.3001], ["W", "4c", 0.4223, 0.25, 0.7982], ["O", "4c", 0.241, 0.25, 0.225], ["O", "4c", 0.2981, 0.25, 0.74], ["O", "4c", 0.4281, 0.25, 0.238], ["O", "8d", 0.028, 0.5203, 0.2371], ["O", "8d", 0.111, 0.5039, 0.24], ["O", "8d", 0.1787, 0.024, 0.733]]}}, "values": {"volume_Å3_per_atom": 14.62, "density_g_per_cm3": 7.61, "formation_energy_eV_per_atom": -2.314, "band_gap_eV": 2.99, "least_direct_gap_eV": 3.11, "magnetic_order_without_4f_moments": "none"}, "measured": ["Measured at an unlisted temperature: a = 32.380 Å, b = 5.664 Å and c = 3.996 Å (Li et al., Dalton Transactions, 2011; COD 7016237). The relaxed volume is 3.8% larger. In the measured cell, the relaxed fractional coordinates put every atom within 0.06 Å of its measured place."], "notes_on_the_results": {"notes": ["Relaxed SmBiW₂O₉: space group Pnma, 52 atoms in the primitive cell, 14.62 Å³ per atom, 7.61 g/cm³", "Neighbours: Sm has 7 O at 2.33 to 2.44 Å [2 more O at 3.10 Å]. Bi has 6 O (2 at 2.25, 2 at 2.36 and 2 at 2.75 Å) [2 more O at 3.27 Å]. W1 has 5 O (4 at 1.78 to 1.83 and 1 at 2.24 Å) [WO₅ trigonal bipyramid]. W2 has 6 O (3 at 1.80, 2 at 2.11 and 1 at 2.24 Å) [WO₆ octahedron, uneven bonds, angles 77 to 103°]. O1 and O5 have 1 W at 1.78 to 1.80 Å and 1 Sm at 2.33 to 2.40 Å. O2 and O3 have 2 W (1 at 1.79 to 1.80 and 1 at 2.24 Å) (169 to 173° apart). O4 has 1 W at 2.11 Å and 3 Bi (1 at 2.25, 1 at 2.36 and 1 at 2.75 Å). O6 has 1 W at 1.83 Å and 2 Sm at 2.42 and 2.44 Å. The shortest Bi–W distance is 3.48 Å, Sm–W 3.60 Å and Bi–Bi 3.73 Å.", "DFT ends in this structure both from the starting structure and from a learned potential's guess.", "Formation energy: −2.314 eV per atom, from rhombohedral Sm (space group R-3m), rhombohedral Bi (space group R-3m), bcc W (space group Im-3m) and O₂ molecules.", "Magnetism: no moments survive from a start with parallel spins. Sm's 4f moment is left out, since its 4f electrons are held in the core.", "Band gap (PBE): 2.99 eV, indirect, from a point near k = (0.5, 0.37, 0.5) to a point near k = (0.5, 0, 0.4). The least direct gap is 3.11 eV, at a point near k = (0, 0, 0.43). Spin–orbit coupling, which is left out, may narrow this gap. In our tests on 266 insulators with bismuth, pooled over methods from PBE and r²SCAN to hybrids and G₀W₀, it took 0.45 eV off the gap in the median, and up to 1.7. Here k is in the reciprocal axes of the conventional cell."]}, "run_times": {"this_calculation": ["The learned potential PET-OMat, first guess at the structure, which DFT may not use (52 atoms): 18 s on 4 vCPUs (AMD EPYC).", "VASP, PBE single point, 3 runs (52 atoms): from 14 min (18 k-points, spin-polarised, light settings) to 34 min (36 k-points) on 32 vCPUs, summing to 66 min.", "The learned potential PET-OMat, finite-difference Hessian to precondition DFT's relaxation, 2 runs (52 atoms): 15 to 22 s each on 4 vCPUs (AMD EPYC).", "VASP, PBE relaxation, 2 runs (52 atoms): 30 min (12 k-points, 4 steps) and 34 min (18 k-points, 6 steps) on 32 vCPUs.", "VASP, PBE single point with band energies (52 atoms, 20 k-points, bands at 92 k-points): 1.8 h on 32 vCPUs (Intel Xeon).", "Together these used 128 vCPU-hours."]}}